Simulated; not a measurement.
{"formula": "Fe5NiAl6", "space_group": "Cmmm", "property": "magnetic ground state among collinear orders", "method": {"name": "r²SCAN", "program": "dft", "known_error": "On metals of V to Ni other than oxides and halides in our tests, it told rightly whether a magnet has a net moment or is an antiferromagnet in 82 of 96, made strong magnets' net moments 14% too large on average, and gave moments to 13 of 22 that have no magnetic order. Its competing phases and elements may have used any of our builds. Put on one zero, their energies agreed within 0.13 meV per atom in nine of ten, but about one magnetic run in fifty ended in another state."}, "notes": ["The moments are spins alone, and a site's is that within a sphere whose radius is about 0.4 of its atom's shortest bond.", "A label such as Fe1 counts that element's sites, in the structure's order.", "The polarisation is averaged over about 0.1 eV.", "Moments that are too large can reverse the polarisation's sign, as they do in iron.", "r²SCAN puts the magnetic metals Cr, Fe and Co too low in energy beside many of their compounds, so one that has been made can seem unstable, most of all where that element is among its competing phases.", "In our tests r²SCAN made most magnetic metals' net moments too large, a few by over half. A weak moment can be several times too large, and even a large one may not be real."], "caution": "Some of these results are doubtful; see the notes after them.", "structure": {"cell": {"a": 3.782, "b": 11.419, "c": 6.991}, "sites": [["Fe", "2a", 0, 0, 0], ["Fe", "4i", 0, 0.3349, 0], ["Fe", "4j", 0, 0.3338, 0.5], ["Ni", "2d", 0, 0, 0.5], ["Al", "4l", 0, 0.5, 0.2622], ["Al", "8n", 0, 0.1661, 0.2581]], "relaxed_in": "r²SCAN", "starting_structure": "a calculated one from the Alexandria database"}, "values": {"magnetic_order": "ferrimagnetic", "kind_of_order_is_decided_in_this_method": true, "net_moment_μB_per_formula_unit": 2.91, "magnetisation_T": 0.22, "site_moments_μB": {"Fe1": 2.53, "Fe2": 2.5, "Fe3": -2.15, "Ni": -0.07}, "spin_polarisation_at_fermi_level_percent": 11, "list_of_orders": [{"order": "the ground state's order (spins opposed in none of the Fe1–Fe2 pairs at 2.67 Å, none of the Fe3–Fe3 pairs at 2.69 Å, none of the Fe2–Fe2 pairs at 2.71 Å and all of the Fe2–Fe3 pairs at 3.50 Å)", "energy_meV_per_magnetic_atom": -34}, {"order": "parallel spins", "energy_meV_per_magnetic_atom": 0}, {"order": "spins opposed in none of the Fe1–Fe2 pairs at 2.67 Å, all of the Fe3–Fe3 pairs at 2.69 Å, all of the Fe2–Fe2 pairs at 2.71 Å and none of the Fe2–Fe3 pairs at 3.50 Å", "energy_meV_per_magnetic_atom": 16.3}, {"order": "spins opposed in all of the Fe1–Fe2 pairs at 2.67 Å, none of the Fe3–Fe3 pairs at 2.69 Å, none of the Fe2–Fe2 pairs at 2.71 Å and none of the Fe2–Fe3 pairs at 3.50 Å", "energy_meV_per_magnetic_atom": 34}]}, "ground_state": {"method": "r²SCAN", "program": "dft", "energy_above_hull_meV_per_atom": 44}, "notes_on_the_results": {"notes": ["By their coarse meshes of k-points, the list's energies can be several meV off.", "The crystal's relaxation moved far from the starting structure.", "Spins are parallel out to 2.71 Å, and opposed in all of the Fe2–Fe3 pairs at 3.50 Å and in none of the Fe2–Fe2 pairs at 3.78 Å.", "This is the lowest state found from 49 collinear starts. The list's distances and energies, per Fe, are from rougher runs with fewer k-points, on one structure close to the final one. With the two compared states relaxed and with the full k-points, this state lies 16.3 meV per Fe below parallel spins. The list leaves out further states, from +40 up."]}}